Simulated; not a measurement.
{"formula": "LiMnInI4", "space_group": "P2_1/m", "property": "orbital make-up of the electronic states", "method": {"name": "r²SCAN+U+rVV10 (U = 1.7 eV on Mn), with Löwdin's projections of the states", "program": "our DFT code", "known_error": "In our tests on eleven compounds of Cr to Ni, VASP's U, which acts on other orbitals than our DFT code's, gave the d states 1 to 9 points more of the valence edge, in one made the lowest empty state another band's, and moved the d states' centre up by up to 0.4 eV and the anion's p down by up to 0.6 in the five where those were compared, while another choice of orbitals often changes a share by 10 to 60% of itself."}, "notes": ["Our DFT code projects the states on free atoms' orbitals, made orthogonal by Löwdin's method, and our own script averages over energy, so counts and shares are approximate.", "A shell's centre is the mean energy of the middle 80% of its filled states, over all its element's atoms, and its marks are the means around their 10% and 90% points. Its count includes its share of the bonds, so a formally empty shell has one too.", "Energies are from the valence-band top, and states are counted down to −12 eV, or −17 for In 5s, In 5p and I 5p. A shell may have gaps between its marks, so its centre is a mean and needn't be a level. Weight in a distant band can pull a mark far out, and the centre too.", "The U lowers the filled states of the shell that it acts on and raises the empty ones, so these figures depend on its size.", "The shares of the highest filled and the lowest empty state are means over any states that are degenerate with them. Those within 0.3 eV can differ, since a flatter band nearby can outweigh that state.", "The rest of the states lies in shells that aren't named, such as most elements' outer s, or in no orbital, as between the atoms. Most metals' empty p shells aren't projected on, so their neighbours' counts and shares take in part of that weight.", "These states are calculated without spin–orbit coupling, which would split I 5p and In 5p.", "The remaining notes are on the crystal's structure and ground state.", "In our tests on five chlorides and bromides, the gap in r²SCAN with a U was up to 1.5 eV too narrow.", "With spin–orbit coupling a gap in r²SCAN+U+rVV10 is usually too narrow, so it needn't be nearer the real one than the gap without.", "r²SCAN+U+rVV10 can choose the wrong magnetic order, or give one to a crystal that really has none."], "caution": "The crystal's structure or ground state is in some doubt; see the notes after the results.", "values": {"filled_shells": {"Mn 3d": {"electrons_per_atom": 5.3, "centre_eV": -4.02, "lower_mark_eV": -4.5, "upper_mark_eV": -1.8}, "In 5s": {"electrons_per_atom": 2.0, "centre_eV": -2.75, "lower_mark_eV": -4.5, "upper_mark_eV": -0.4}, "In 5p": {"electrons_per_atom": 0.9, "centre_eV": null, "lower_mark_eV": null, "upper_mark_eV": -1.3}, "I 5p": {"electrons_per_atom": 5.5, "centre_eV": -1.88, "lower_mark_eV": -3.6, "upper_mark_eV": -0.8}}, "shares_within_0.3_eV_of_the_valence_band_top_percent": {"I 5p": 66, "In 5s": 28, "Mn 3d": 3, "In 5p": 1, "the rest": 2}, "shares_within_0.3_eV_of_the_conduction_band_bottom_percent": {"Mn 3d": 45, "In 5p": 34, "I 5p": 6, "the rest": 14}, "shares_of_the_highest_filled_state_percent": {"I 5p": 68, "In 5s": 27, "Mn 3d": 3, "In 5p": 1, "the rest": 1}, "shares_of_the_lowest_empty_state_percent": {"In 5p": 45, "Mn 3d": 35, "I 5p": 6, "the rest": 15}}, "structure": {"cell": {"a": 7.035, "b": 8.157, "c": 9.099, "beta": 102.43}, "sites": [["Li", "2e", 0.2015, 0.25, 0.3442], ["Mn", "2e", 0.7133, 0.25, 0.3324], ["In", "2e", 0.3156, 0.25, 0.9498], ["I", "2e", 0.0072, 0.25, 0.5774], ["I", "2e", 0.8901, 0.25, 0.0919], ["I", "4f", 0.4472, 0.0014, 0.2711]], "relaxed_in": "r²SCAN+U+rVV10 (U = 1.7 eV on Mn)", "starting_structure": "a calculated one from the Alexandria database"}, "ground_state": {"method": "r²SCAN+U+rVV10", "program": "our DFT code", "energy_above_hull_meV_per_atom": 69, "magnetic_order": "antiferromagnetic"}, "notes_on_the_results": {"notes": ["Part of In 5p lies far down, among the s bands, which pull its lower mark down to −12.2 eV, and can pull its centre too, which comes out at −3.88 eV, so neither is given as a value.", "The remaining notes are on the crystal's structure and ground state.", "The crystal's relaxation moved far from the starting structure."]}, "run_times": {"this_property": ["Our DFT code, r²SCAN+U+rVV10 single point with density of states (14 atoms, 36 k-points, 392-point k-mesh for the density of states, spin-polarised): 3.5 min on 16 vCPUs (Intel Xeon)."]}}